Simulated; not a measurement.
{"formula": "MgMn5Ti(PO4)6", "space_group": "P1", "property": "refractive index and optical absorption", "method": {"name": "r²SCAN+U by independent particles, moved to HSE06's gap, without excitons, local fields, phonons or spin–orbit coupling", "program": "dft", "known_error": "We have no test on magnets, and in our tests on 54 other crystals with direct gaps over 1.2 eV, it missed the refractive index measured below the gap by 3% on average."}, "notes": ["The onsets share the error of HSE06's gap. In our tests on 44 magnetic insulators of 3d metals, HSE06 missed the measured gap, mostly an edge of absorption, by 0.7 eV on average, and was usually too wide.", "Coordinates of k are in the reciprocal axes of the conventional cell.", "The remaining notes are on the crystal's structure and ground state.", "In our tests on oxides of divalent Mn or Ni, the gap in r²SCAN with a U was mostly too narrow, by up to 1.8 eV.", "r²SCAN+U can choose the wrong magnetic order, or give one to a crystal that really has none."], "caution": "Some of these results are doubtful; see the notes after them.", "values": {"refractive_index_at_long_wavelengths": 1.79, "electronic_permittivity": 3.19, "refractive_index_at_589_nm": 1.87, "refractive_index_at_589_nm_by_polarisation": {"nearly perpendicular to the ab plane": 1.76, "at 27° from b": 1.88, "at 26° from a": 1.96}, "birefringence_at_long_wavelengths": 0.115, "birefringence_at_589_nm": 0.2, "abbe_number": null, "onset_of_direct_absorption_at_1_per_μm_eV": 2.58, "onset_above_band_gap_eV": 0.55, "onset_of_direct_absorption_at_10_per_μm_eV": 2.62, "direct_absorption_at_589_nm_per_μm": 0, "efficiency_of_an_ideal_solar_cell_0.5_μm_thick_by_direct_absorption_percent": 6.3}, "structure": {"cell": {"a": 8.39, "b": 8.567, "c": 8.632, "alpha": 60.4, "beta": 60.82, "gamma": 88.99}, "sites": [["Mg", "1a", 0.0042, -0.0015, -0.0046], ["Mn", "1a", 0.2406, 0.3851, 0.4927], ["Mn", "1a", 0.2935, 0.7148, 0.8019], ["Mn", "1a", 0.67, 0.5131, 0.2185], ["Mn", "1a", 0.7216, 0.8552, 0.5467], ["Mn", "1a", 0.8027, 0.2307, 0.7819], ["Ti", "1a", 0.1891, 0.0239, 0.2186], ["P", "1a", 0.4618, 0.1101, 0.7248], ["P", "1a", 0.4939, 0.4222, 0.0068], ["P", "1a", 0.5293, 0.8293, 0.2851], ["P", "1a", 0.9669, 0.6244, 0.3001], ["P", "1a", 0.9952, 0.3297, 0.0043], ["P", "1a", 0.9947, 0.8975, 0.7076], ["O", "1a", 0.0152, 0.3059, 0.8288], ["O", "1a", 0.0365, 0.4733, 0.4211], ["O", "1a", 0.0376, 0.0728, 0.7092], ["O", "1a", 0.0907, 0.7351, 0.0559], ["O", "1a", 0.1758, 0.4709, 0.9053], ["O", "1a", 0.1656, 0.8212, 0.6674], ["O", "1a", 0.2774, 0.0497, 0.9482], ["O", "1a", 0.3197, 0.2574, 0.114], ["O", "1a", 0.3667, 0.9109, 0.2634], ["O", "1a", 0.4389, 0.2764, 0.563], ["O", "1a", 0.4733, 0.4144, 0.1979], ["O", "1a", 0.4638, 0.9492, 0.6894], ["O", "1a", 0.4858, 0.6425, 0.305], ["O", "1a", 0.478, 0.6148, 0.8656], ["O", "1a", 0.5241, 0.7935, 0.4782], ["O", "1a", 0.6397, 0.1441, 0.7182], ["O", "1a", 0.6774, 0.4025, 0.8688], ["O", "1a", 0.7236, 0.9662, 0.0878], ["O", "1a", 0.767, 0.5397, 0.3683], ["O", "1a", 0.8144, 0.3667, 0.1294], ["O", "1a", 0.8068, 0.7549, 0.9022], ["O", "1a", 0.9594, 0.782, 0.3461], ["O", "1a", 0.983, 0.1264, 0.1684], ["O", "1a", 0.9862, 0.9634, 0.5066]], "relaxed_in": "r²SCAN+U (U = 1.7 eV on Mn and 1.4 eV on Ti)", "starting_structure": "a calculated one from the Materials Project"}, "ground_state": {"method": "r²SCAN+U", "program": "dft", "energy_above_hull_meV_per_atom": 53, "magnetic_order": "ferrimagnetic", "kind_of_order_is_decided_in_this_method": false}, "notes_on_the_results": {"notes": ["Every transition is moved up by 1.33 eV, which makes the least direct gap 2.58 eV, as in HSE06. The band gap in HSE06 is 2.03 eV, and without a phonon or the flip of a spin nothing is absorbed between the two.", "The transition across r²SCAN+U's least direct gap, at the zone-boundary point k = (0.5, −0.5, 0), is weak: its Kane energy 2|p|²/m is 0.05 eV, as a mean over polarisations. No transition at that point up to 3.0 eV higher has a mean Kane energy of 1 eV. But absorption is strong just above that gap, so the transition across the least direct gap doesn't describe the edge.", "The polarisations' onsets lie close together: their spread, from where one reaches 1 per μm to where all do, is 0.08 eV.", "Up to 10 eV, the mean ε₂, smoothed by 0.1 eV, has peaks of 1.4 at 2.7 eV, 0.35 at 3.2 eV, 1.3 at 5.2 eV and 1.5 at 6.5 eV.", "The mean index rises by 0.3136 from 656 to 486 nm, for an Abbe number of 2.8, which doesn't count, since the crystal absorbs at or near those wavelengths.", "Sunlight (AM1.5G) offers 14.0 mA/cm² above the band gap of 2.03 eV, of which a film 500 nm thick on a mirror, with no reflection at its front, absorbs 4.1 by direct transitions. With only the radiative loss of a perfect absorber with that gap, a film's efficiency would be 6.3%. That is as uncertain as the absorption near the edge.", "The shift exceeds the gap that it corrects, so the strength of the absorption near the edge is uncertain. Where that absorption is strong, the index is uncertain too, even at long wavelengths. In a magnet one shift for all transitions is crude, and those within an ion's own shell, which colour many such crystals, are missing.", "The remaining notes are on the crystal's structure and ground state.", "The magnetic order is undecided, since the lowest states are too close to rank with confidence."]}, "run_times": {"this_property": ["HSE06 single point with band energies (37 atoms, 3×3×3 k-mesh, bands at 7 k-points, spin-polarised): 86 s on 32 vCPUs (AMD EPYC).", "r²SCAN+U single point with independent-particle optics (37 atoms, 126 k-points, 269 bands, k·p interpolation between the k-points, spin-polarised): 11 min on 16 vCPUs (Intel Xeon).", "r²SCAN+U single point with independent-particle optics (37 atoms, 126 k-points, 1 k-point for the optics, 76 empty bands, spin-polarised): 4.8 min on 16 vCPUs (AMD EPYC).", "Together these used 5.1 vCPU-hours."]}}